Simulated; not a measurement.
{"subject": "A step of wet etching: the Ge–O bond of Ge(OH)₃–OGeH₃, attacked in water by water, with 3 further water molecules", "context": "The cluster is a free molecule that stands for one site of GeO₂, with no lattice to hold it. The etchant is met in rinses and every aqueous bath. Clusters and etchants are crossed systematically, so this needn't be a workable etch, and one step's rate isn't a film's etch rate.", "cluster_smiles": "[OH][Ge:1]([OH])([OH])[O:2][GeH3]", "etchant_smiles": "[OH2:3]", "numbered_atoms": "1 is the centre, 2 leaves it, and 3 or an atom like it attacks. Protons on N, O, S and halogens are free to move, so the names are of the starting forms.", "total_charge": 0, "method": {"search": "A learned potential (OrbMol-v2), with a correction for the solvent that we fitted to DFT, searched at random for the complexes, intermediates and saddles, with protons passing directly or by way of the other molecules. It kept only paths on which the named etchant breaks the named bond, though a water may bind the centre too, and which leave the cluster's other bonds whole. So an attack by another of the molecules, on another bond or on a capping group may be faster. Most of that search ran on a quicker network that we taught to copy the potential, which then refined the lowest. All structures are closed shells, so no path by way of radicals, or of the solid's own electrons and holes, was searched.", "structures_and_vibrations": "B3LYP-D4 in PySCF, in a C-PCM continuum of water with SMD's radii (but at least 2 Å for metals), then converged the lowest candidates, followed each saddle downhill to both its ends by relaxations in short steps, and gave the vibrations, by differences of its forces. Its basis is def2-SVP on H to F, and def2-TZVP on heavier atoms without the main groups' f functions, with diffuse functions on N, chalcogens and halogens. Every structure, vibration and energy here is from DFT or beyond. ", "energies": "Final energies are single points by PySCF, in the def2-TZVPD basis with density fitting, in SMD's continuum of water at 25 °C, with SMD18's radii for Br and I and at least 2 Å for each metal. Elements past Kr have def2's scalar-relativistic core potentials, and there is no other relativity, no spin–orbit coupling and no counterpoise correction. The second continuum is C-PCM, with 1.2 times the van der Waals radii (1.32 Å for H, and at least 2.4 Å for metals) and no surface tensions. The values in a vacuum are on the same structures. There most ions with two or more negative charges don't bind their last electrons, which only the basis holds in. CCSD(T) is a composite estimate of its basis limit in a vacuum, with ωB97M-V's solvation energy added: Hartree–Fock in quadruple zeta, MP2's correlation extrapolated from triple and quadruple zeta (both by PySCF), and Psi4's DLPNO-CCSD(T) less its local MP2 in triple zeta, with its normal cut-offs, but for a tight one on pairs and looser ones on triples. The bases are jun-cc-pV(n+d)Z for H, B to F and Al to Cl, cc-pwCVnZ for the d block, and aug-cc-pwCVnZ less its highest diffuse shell for the heavier p block, with core potentials from Cu on. The d block's outer cores and the heavier p block's d shells are correlated, and other cores are frozen. On 14 small reactions of ours, the local approximation was 0.014 eV (0.6% of their mean size) from canonical CCSD(T) on average, and at most 0.04 eV (3%), and bound every complex a little too weakly.", "charges_and_bond_orders": "Charges, Wiberg's bond orders (both in intrinsic atomic orbitals) and frontier levels are ωB97M-V's in SMD. Atoms are numbered by their lines in that point's own structure, and angles are in degrees.", "free_energies": "A free energy adds to each method's energy the zero-point and thermal terms of a rigid rotor and harmonic oscillator, with Grimme's free-rotor entropy for soft modes, at 1 mol/L. Each state is the lowest arrangement that was found for it, with no symmetry number or entropy of conformers, so values are for one bond. Changes of conformer and of hydrogen bonds, the moves of protons away from an intermediate's centre or within the reactants' and products' complexes, and a metal's uptake of water are all taken to be fast.", "barriers_and_rates": "The barrier is the largest rise in free energy along the path, from the separate reactants, their complex, or any intermediate that is reached before that rise's top. B3LYP-D4, with estimated thermal terms, judges which minima off the path are so reached. But where such a minimum seemed deep enough to raise the barrier, and its way in lay within about 30 kJ/mol of that top, ωB97M-V at 25 °C settles it for all methods. Every method's barrier is along the path that is lowest by ωB97M-V, which needn't be its own lowest. Rates are Eyring's, with no tunnelling or recrossing. The continuum is that of pure water at 25 °C at every temperature, which is a rough stand-in for a hot or concentrated bath, and its own entropy is counted in the energy. Bringing molecules together costs a gas's entropy here, so a barrier from the separate reactants probably grows too fast with temperature, by roughly 15 kJ/mol in 100 K, and these rates give no reliable activation energy."}, "known_errors": "These calculations missed their check against measurements, in every method. On 31 measured rates of molecules in water, ωB97M-V's barriers are 13 kJ/mol (17%) off on average, which is over a hundredfold in rate. It orders 49 of 53 clearly different pairs of molecules' rates rightly, but its differences are about as far off as the measured ones are large. Against 19 etch rates of Si, Ge and their compounds, each taken as one site's barrier, it's 27 kJ/mol (30%) off, and orders only 16 of 21 clear pairs rightly, so it doesn't predict selectivities. Its 22 activation energies are 30 kJ/mol (51%) too low on average. No molecule tested an oxidation, fluoride's attack on Si, or any bond of Si or Ge but Si–O, and nothing tested HfO₂, ZrO₂, a low-k film or any III–V compound but AlN. In our own tests, three new searches in place of the one, with an earlier and less thorough way of following them up, moved 102 barriers by 4 kJ/mol (6%) on average, 13 of them by over 10, and by at most 26. Converging and vibrating the structures again in a triple-zeta basis on every atom moved 21 smaller cases' barriers by 1.2 kJ/mol (1.4%) on average, and by at most 4. The forces leave out the grid's response. Adding it, on a finer grid, moved 34 structures' free energies by 0.3 kJ/mol on average (0.4% of a typical barrier), and by at most 3.", "separate_reactants": {"about": "The zero of every level is the cluster alone at 1 mol/L, and the etchant together with its waters at 13.8 mol/L, which is pure water's 55.3 shared among such clusters, each in the continuum.", "cluster": {"centre": "Ge2", "centre's_charge": 1.78, "centre's_neighbours": [{"atoms": "Ge2–O5", "group": "O(Ge), which leaves", "length_ang": 1.753, "bond_order": 0.81, "charge": -0.94, "hydrogen_bonds_accepted": 0}, {"atoms": "Ge2–O1", "group": "OH", "length_ang": 1.778, "bond_order": 0.77, "charge": -0.87, "hydrogen_bonds_accepted": 0, "angle_from_the_leaving_atom": 114}, {"atoms": "Ge2–O3", "group": "OH", "length_ang": 1.778, "bond_order": 0.76, "charge": -0.87, "hydrogen_bonds_accepted": 0, "angle_from_the_leaving_atom": 114}, {"atoms": "Ge2–O4", "group": "OH", "length_ang": 1.779, "bond_order": 0.77, "charge": -0.87, "hydrogen_bonds_accepted": 0, "angle_from_the_leaving_atom": 103}], "highest_filled_eV": -10.883, "lowest_empty_eV": 0.507}, "etchant_with_its_waters": {"molecules": "4 H₂O", "highest_filled_eV": -11.552}}, "mechanism": "associative: the centre takes a new group, and the bond breaks afterwards", "lowest_path_found": [{"point": "the reactants' complex", "molecules": "Ge₂H₆O₄ + 4 H₂O", "free_energy_at_25_C_kJ_per_mol": {"ωB97M-V": 15.8, "PBE0-D3(BJ)": 11.1, "r²SCAN-D4": 9.9, "LC-ωPBE-D3(BJ)": 17.8, "ωB97M-V in C-PCM": 21.1}, "energy_without_thermal_terms_by_ωB97M-V_kJ_per_mol": -46.4, "centre": "Ge2", "centre's_charge": 1.77, "centre's_neighbours": [{"atoms": "Ge2–O5", "group": "O(Ge), which leaves", "length_ang": 1.775, "bond_order": 0.75, "charge": -0.93, "hydrogen_bonds_accepted": 1}, {"atoms": "Ge2–O1", "group": "OH", "length_ang": 1.776, "bond_order": 0.78, "charge": -0.87, "hydrogen_bonds_accepted": 0, "angle_from_the_leaving_atom": 112}, {"atoms": "Ge2–O3", "group": "OH", "length_ang": 1.766, "bond_order": 0.8, "charge": -0.89, "hydrogen_bonds_accepted": 0, "angle_from_the_leaving_atom": 109}, {"atoms": "Ge2–O4", "group": "OH", "length_ang": 1.774, "bond_order": 0.78, "charge": -0.9, "hydrogen_bonds_accepted": 0, "angle_from_the_leaving_atom": 111}]}, {"point": "saddle 1", "what": "Between the two ends of its descents, Ge2–O9 forms.", "unstable_mode_per_cm": "86i", "that_mode_mostly_changes": ["Ge2–O9"], "free_energy_at_25_C_kJ_per_mol": {"ωB97M-V": 32.8, "PBE0-D3(BJ)": 36.2, "r²SCAN-D4": 29.6, "LC-ωPBE-D3(BJ)": 38.0, "ωB97M-V in C-PCM": 33.4}, "energy_without_thermal_terms_by_ωB97M-V_kJ_per_mol": -27.2, "note": "By ωB97M-V, with the thermal terms, it lies under a neighbouring minimum, and so is no barrier from that side.", "centre": "Ge2", "centre's_charge": 1.74, "centre's_neighbours": [{"atoms": "Ge2–O5", "group": "O(Ge), which leaves", "length_ang": 1.771, "bond_order": 0.75, "charge": -0.92, "hydrogen_bonds_accepted": 1}, {"atoms": "Ge2–O1", "group": "OH", "length_ang": 1.795, "bond_order": 0.73, "charge": -0.84, "hydrogen_bonds_accepted": 1, "angle_from_the_leaving_atom": 115}, {"atoms": "Ge2–O3", "group": "OH", "length_ang": 1.808, "bond_order": 0.71, "charge": -0.9, "hydrogen_bonds_accepted": 0, "angle_from_the_leaving_atom": 103}, {"atoms": "Ge2–O4", "group": "OH", "length_ang": 1.784, "bond_order": 0.76, "charge": -0.87, "hydrogen_bonds_accepted": 0, "angle_from_the_leaving_atom": 117}, {"atoms": "Ge2–O9", "group": "OH₂", "length_ang": 2.424, "bond_order": 0.18, "charge": -0.75, "hydrogen_bonds_accepted": 0, "angle_from_the_leaving_atom": 82}]}, {"point": "intermediate 1", "what": "an adduct", "molecules": "Ge₂H₈O₅ + 3 H₂O", "free_energy_at_25_C_kJ_per_mol": {"ωB97M-V": 33.4, "PBE0-D3(BJ)": 36.2, "r²SCAN-D4": 28.4, "LC-ωPBE-D3(BJ)": 38.3, "ωB97M-V in C-PCM": 35.4}, "energy_without_thermal_terms_by_ωB97M-V_kJ_per_mol": -28.2, "centre": "Ge2", "centre's_charge": 1.73, "centre's_neighbours": [{"atoms": "Ge2–O5", "group": "O(Ge), which leaves", "length_ang": 1.78, "bond_order": 0.73, "charge": -0.92, "hydrogen_bonds_accepted": 1}, {"atoms": "Ge2–O1", "group": "OH", "length_ang": 1.802, "bond_order": 0.72, "charge": -0.84, "hydrogen_bonds_accepted": 1, "angle_from_the_leaving_atom": 117}, {"atoms": "Ge2–O3", "group": "OH", "length_ang": 1.822, "bond_order": 0.69, "charge": -0.91, "hydrogen_bonds_accepted": 0, "angle_from_the_leaving_atom": 100}, {"atoms": "Ge2–O4", "group": "OH", "length_ang": 1.791, "bond_order": 0.75, "charge": -0.87, "hydrogen_bonds_accepted": 0, "angle_from_the_leaving_atom": 118}, {"atoms": "Ge2–O9", "group": "OH₂", "length_ang": 2.243, "bond_order": 0.26, "charge": -0.72, "hydrogen_bonds_accepted": 0, "angle_from_the_leaving_atom": 84}]}, {"point": "saddle 2", "what": "Between the two ends of its descents, H17 moves from O7 to O9 and H22 moves from O9 to O8.", "unstable_mode_per_cm": "652i", "that_mode_mostly_changes": ["O8–H22", "O9–H22"], "free_energy_at_25_C_kJ_per_mol": {"ωB97M-V": 65.3, "PBE0-D3(BJ)": 58.6, "r²SCAN-D4": 44.2, "LC-ωPBE-D3(BJ)": 65.0, "ωB97M-V in C-PCM": 69.0}, "energy_without_thermal_terms_by_ωB97M-V_kJ_per_mol": 6.2, "note": "By ωB97M-V, with the thermal terms, it lies under a neighbouring minimum, and so is no barrier from that side.", "centre": "Ge2", "centre's_charge": 1.71, "centre's_neighbours": [{"atoms": "Ge2–O5", "group": "O(Ge), which leaves", "length_ang": 1.816, "bond_order": 0.68, "charge": -0.93, "hydrogen_bonds_accepted": 1}, {"atoms": "Ge2–O1", "group": "OH", "length_ang": 1.842, "bond_order": 0.65, "charge": -0.85, "hydrogen_bonds_accepted": 1, "angle_from_the_leaving_atom": 116}, {"atoms": "Ge2–O3", "group": "OH", "length_ang": 1.817, "bond_order": 0.71, "charge": -0.89, "hydrogen_bonds_accepted": 0, "angle_from_the_leaving_atom": 124}, {"atoms": "Ge2–O4", "group": "OH", "length_ang": 1.88, "bond_order": 0.61, "charge": -0.94, "hydrogen_bonds_accepted": 0, "angle_from_the_leaving_atom": 92}, {"atoms": "Ge2–O7", "group": "OH", "length_ang": 1.918, "bond_order": 0.52, "charge": -0.83, "hydrogen_bonds_accepted": 1, "angle_from_the_leaving_atom": 89}], "other_changing_bonds": [{"atoms": "O7–H17", "length_ang": 1.466, "bond_order": 0.23}, {"atoms": "O8–H22", "length_ang": 1.232, "bond_order": 0.4}, {"atoms": "O9–H17", "length_ang": 1.05, "bond_order": 0.61}, {"atoms": "O9–H22", "length_ang": 1.19, "bond_order": 0.44}]}, {"point": "intermediate 2", "what": "an adduct", "molecules": "Ge₂H₇O₅⁻ + H₃O⁺ + 2 H₂O", "free_energy_at_25_C_kJ_per_mol": {"ωB97M-V": 66.4, "PBE0-D3(BJ)": 61.9, "r²SCAN-D4": 48.2, "LC-ωPBE-D3(BJ)": 67.6, "ωB97M-V in C-PCM": 70.1}, "energy_without_thermal_terms_by_ωB97M-V_kJ_per_mol": 0.0, "centre": "Ge2", "centre's_charge": 1.7, "centre's_neighbours": [{"atoms": "Ge2–O5", "group": "O(Ge), which leaves", "length_ang": 1.838, "bond_order": 0.63, "charge": -0.91, "hydrogen_bonds_accepted": 1}, {"atoms": "Ge2–O1", "group": "OH", "length_ang": 1.82, "bond_order": 0.71, "charge": -0.9, "hydrogen_bonds_accepted": 0, "angle_from_the_leaving_atom": 116}, {"atoms": "Ge2–O3", "group": "OH", "length_ang": 1.839, "bond_order": 0.66, "charge": -0.85, "hydrogen_bonds_accepted": 1, "angle_from_the_leaving_atom": 115}, {"atoms": "Ge2–O4", "group": "OH", "length_ang": 1.876, "bond_order": 0.6, "charge": -0.92, "hydrogen_bonds_accepted": 0, "angle_from_the_leaving_atom": 94}, {"atoms": "Ge2–O8", "group": "OH", "length_ang": 1.897, "bond_order": 0.57, "charge": -0.87, "hydrogen_bonds_accepted": 1, "angle_from_the_leaving_atom": 92}]}, {"point": "saddle 3", "what": "Between the two ends of its descents, H22 moves from O9 to O5.", "unstable_mode_per_cm": "584i", "that_mode_mostly_changes": ["O9–H22", "O5–H22"], "free_energy_at_25_C_kJ_per_mol": {"ωB97M-V": 60.0, "PBE0-D3(BJ)": 56.5, "r²SCAN-D4": 43.1, "LC-ωPBE-D3(BJ)": 61.5, "ωB97M-V in C-PCM": 61.2}, "energy_without_thermal_terms_by_ωB97M-V_kJ_per_mol": 3.2, "note": "By ωB97M-V, with the thermal terms, it lies under a neighbouring minimum, and so is no barrier from that side.", "centre": "Ge2", "centre's_charge": 1.72, "centre's_neighbours": [{"atoms": "Ge2–O5", "group": "OH(Ge), which leaves", "length_ang": 1.875, "bond_order": 0.55, "charge": -0.83, "hydrogen_bonds_accepted": 0}, {"atoms": "Ge2–O1", "group": "OH", "length_ang": 1.815, "bond_order": 0.72, "charge": -0.89, "hydrogen_bonds_accepted": 0, "angle_from_the_leaving_atom": 115}, {"atoms": "Ge2–O3", "group": "OH", "length_ang": 1.831, "bond_order": 0.68, "charge": -0.85, "hydrogen_bonds_accepted": 1, "angle_from_the_leaving_atom": 113}, {"atoms": "Ge2–O4", "group": "OH", "length_ang": 1.866, "bond_order": 0.62, "charge": -0.91, "hydrogen_bonds_accepted": 0, "angle_from_the_leaving_atom": 92}, {"atoms": "Ge2–O8", "group": "OH", "length_ang": 1.883, "bond_order": 0.59, "charge": -0.87, "hydrogen_bonds_accepted": 1, "angle_from_the_leaving_atom": 91}], "other_changing_bonds": [{"atoms": "O5–H22", "length_ang": 1.184, "bond_order": 0.44}, {"atoms": "O9–H22", "length_ang": 1.238, "bond_order": 0.39}]}, {"point": "intermediate 3", "what": "an adduct", "molecules": "Ge₂H₈O₅ + 3 H₂O", "free_energy_at_25_C_kJ_per_mol": {"ωB97M-V": 35.0, "PBE0-D3(BJ)": 38.1, "r²SCAN-D4": 28.8, "LC-ωPBE-D3(BJ)": 40.3, "ωB97M-V in C-PCM": 31.7}, "energy_without_thermal_terms_by_ωB97M-V_kJ_per_mol": -27.1, "centre": "Ge2", "centre's_charge": 1.73, "centre's_neighbours": [{"atoms": "Ge2–O5", "group": "OH(Ge), which leaves", "length_ang": 2.0, "bond_order": 0.41, "charge": -0.79, "hydrogen_bonds_accepted": 0}, {"atoms": "Ge2–O1", "group": "OH", "length_ang": 1.857, "bond_order": 0.65, "charge": -0.92, "hydrogen_bonds_accepted": 0, "angle_from_the_leaving_atom": 178}, {"atoms": "Ge2–O3", "group": "OH", "length_ang": 1.812, "bond_order": 0.69, "charge": -0.84, "hydrogen_bonds_accepted": 1, "angle_from_the_leaving_atom": 86}, {"atoms": "Ge2–O4", "group": "OH", "length_ang": 1.804, "bond_order": 0.72, "charge": -0.87, "hydrogen_bonds_accepted": 0, "angle_from_the_leaving_atom": 83}, {"atoms": "Ge2–O7", "group": "OH", "length_ang": 1.813, "bond_order": 0.69, "charge": -0.84, "hydrogen_bonds_accepted": 1, "angle_from_the_leaving_atom": 86}]}, {"point": "saddle 4", "what": "Between the two ends of its descents, Ge2–O5 breaks.", "unstable_mode_per_cm": "74i", "that_mode_mostly_changes": ["Ge2–O5"], "free_energy_at_25_C_kJ_per_mol": {"ωB97M-V": 37.4, "PBE0-D3(BJ)": 39.6, "r²SCAN-D4": 32.8, "LC-ωPBE-D3(BJ)": 42.6, "ωB97M-V in C-PCM": 43.0}, "energy_without_thermal_terms_by_ωB97M-V_kJ_per_mol": -24.4, "centre": "Ge2", "centre's_charge": 1.74, "centre's_neighbours": [{"atoms": "Ge2–O5", "group": "OH(Ge), which leaves", "length_ang": 2.375, "bond_order": 0.21, "charge": -0.83, "hydrogen_bonds_accepted": 0}, {"atoms": "Ge2–O1", "group": "OH", "length_ang": 1.795, "bond_order": 0.72, "charge": -0.84, "hydrogen_bonds_accepted": 1, "angle_from_the_leaving_atom": 80}, {"atoms": "Ge2–O3", "group": "OH", "length_ang": 1.783, "bond_order": 0.76, "charge": -0.86, "hydrogen_bonds_accepted": 0, "angle_from_the_leaving_atom": 85}, {"atoms": "Ge2–O4", "group": "OH", "length_ang": 1.792, "bond_order": 0.73, "charge": -0.83, "hydrogen_bonds_accepted": 1, "angle_from_the_leaving_atom": 82}, {"atoms": "Ge2–O8", "group": "OH", "length_ang": 1.802, "bond_order": 0.72, "charge": -0.9, "hydrogen_bonds_accepted": 0, "angle_from_the_leaving_atom": 174}]}, {"point": "the products' complex", "molecules": "GeH₄O₄ + GeH₄O + 3 H₂O", "free_energy_at_25_C_kJ_per_mol": {"ωB97M-V": 19.9, "PBE0-D3(BJ)": 14.4, "r²SCAN-D4": 11.4, "LC-ωPBE-D3(BJ)": 21.6, "ωB97M-V in C-PCM": 21.5}, "energy_without_thermal_terms_by_ωB97M-V_kJ_per_mol": -37.6, "centre": "Ge2", "centre's_charge": 1.78, "centre's_neighbours": [{"atoms": "Ge2–O5", "group": "OH(Ge), which leaves", "length_ang": 3.554, "bond_order": 0, "charge": -0.82, "hydrogen_bonds_accepted": 2}, {"atoms": "Ge2–O1", "group": "OH", "length_ang": 1.773, "bond_order": 0.79, "charge": -0.87, "hydrogen_bonds_accepted": 0}, {"atoms": "Ge2–O3", "group": "OH", "length_ang": 1.769, "bond_order": 0.79, "charge": -0.89, "hydrogen_bonds_accepted": 0}, {"atoms": "Ge2–O4", "group": "OH", "length_ang": 1.777, "bond_order": 0.77, "charge": -0.9, "hydrogen_bonds_accepted": 0}, {"atoms": "Ge2–O9", "group": "OH", "length_ang": 1.784, "bond_order": 0.75, "charge": -0.87, "hydrogen_bonds_accepted": 1}]}], "barrier": {"at_25_C_kJ_per_mol": {"ωB97M-V": 66.4, "PBE0-D3(BJ)": 61.9, "r²SCAN-D4": 48.2, "LC-ωPBE-D3(BJ)": 67.6, "ωB97M-V in C-PCM": 70.1}, "range_over_the_methods_kJ_per_mol": 21.9, "that_range_as_percent_of_ωB97M-V's_barrier": 33, "by_ωB97M-V_it_runs": "from the separate reactants to intermediate 2", "its_parts_by_ωB97M-V_kJ_per_mol": {"energy_in_a_vacuum": -5.2, "the_continuum": 5.2, "zero_point_energy": 12.2, "thermal_enthalpy": -5.8, "minus_T_times_entropy": 60.0}, "the_same_rise_by_the_structures'_B3LYP-D4_kJ_per_mol": 60.1}, "rates": [{"celsius": 25, "barrier_by_ωB97M-V_kJ_per_mol": 66.4, "log10_of_the_rate_per_second_in_pure_water": {"ωB97M-V": 1.2, "PBE0-D3(BJ)": 1.9, "r²SCAN-D4": 4.3, "LC-ωPBE-D3(BJ)": 0.9, "ωB97M-V in C-PCM": 0.5}}, {"celsius": 80, "barrier_by_ωB97M-V_kJ_per_mol": 77.6, "log10_of_the_rate_per_second_in_pure_water": {"ωB97M-V": 1.4, "PBE0-D3(BJ)": 2.1, "r²SCAN-D4": 4.1, "LC-ωPBE-D3(BJ)": 1.2, "ωB97M-V in C-PCM": 0.9}}, {"celsius": 160, "barrier_by_ωB97M-V_kJ_per_mol": 93.9, "log10_of_the_rate_per_second_in_pure_water": {"ωB97M-V": 1.6, "PBE0-D3(BJ)": 2.2, "r²SCAN-D4": 3.8, "LC-ωPBE-D3(BJ)": 1.5, "ωB97M-V in C-PCM": 1.2}}], "another_path": {"mechanism": "associative: the centre takes a new group, and the bond breaks afterwards", "points": ["the reactants' complex", {"point": "saddle 5", "what": "Between the two ends of its descents, Ge2–O7 forms, H18 moves from O7 to O9 and H22 moves from O9 to O10.", "unstable_mode_per_cm": "648i", "that_mode_mostly_changes": ["O10–H22", "O9–H22"], "free_energy_at_25_C_kJ_per_mol": {"ωB97M-V": 68.4, "PBE0-D3(BJ)": 61.6, "r²SCAN-D4": 47.1, "LC-ωPBE-D3(BJ)": 68.0, "ωB97M-V in C-PCM": 76.7}, "energy_without_thermal_terms_by_ωB97M-V_kJ_per_mol": 7.9, "centre": "Ge2", "centre's_charge": 1.7, "centre's_neighbours": [{"atoms": "Ge2–O5", "group": "O(Ge), which leaves", "length_ang": 1.814, "bond_order": 0.67, "charge": -0.93, "hydrogen_bonds_accepted": 1}, {"atoms": "Ge2–O1", "group": "OH", "length_ang": 1.815, "bond_order": 0.72, "charge": -0.89, "hydrogen_bonds_accepted": 0, "angle_from_the_leaving_atom": 122}, {"atoms": "Ge2–O3", "group": "OH", "length_ang": 1.844, "bond_order": 0.65, "charge": -0.85, "hydrogen_bonds_accepted": 1, "angle_from_the_leaving_atom": 117}, {"atoms": "Ge2–O4", "group": "OH", "length_ang": 1.871, "bond_order": 0.62, "charge": -0.93, "hydrogen_bonds_accepted": 0, "angle_from_the_leaving_atom": 93}, {"atoms": "Ge2–O7", "group": "OH", "length_ang": 1.936, "bond_order": 0.51, "charge": -0.84, "hydrogen_bonds_accepted": 1, "angle_from_the_leaving_atom": 88}], "other_changing_bonds": [{"atoms": "O7–H18", "length_ang": 1.472, "bond_order": 0.23}, {"atoms": "O9–H18", "length_ang": 1.05, "bond_order": 0.62}, {"atoms": "O9–H22", "length_ang": 1.189, "bond_order": 0.44}, {"atoms": "O10–H22", "length_ang": 1.233, "bond_order": 0.4}]}, "intermediate 2", "saddle 3", "intermediate 3", "saddle 4", "the products' complex"], "barrier_at_25_C_kJ_per_mol": {"ωB97M-V": 68.4, "PBE0-D3(BJ)": 61.9, "r²SCAN-D4": 48.2, "LC-ωPBE-D3(BJ)": 68.0, "ωB97M-V in C-PCM": 76.7}}, "net_reaction": {"about": "That bond's reaction with the neutral reagent, between separate molecules in the continuum with no explicit water, each at 1 mol/L but for water, which is pure. Against eight measured equilibria, ωB97M-V's net reactions are 28 kJ/mol (109%) too favourable for the four in which HF replaces a borate's OH, and 6 (47%) off on average for the rest.", "smiles": "O + [OH][Ge]([OH])([OH])[O][GeH3] >> [OH][GeH3] + [OH][Ge]([OH])([OH])[OH]", "free_energy_at_25_C_kJ_per_mol": {"ωB97M-V": -1.4, "PBE0-D3(BJ)": -2.0, "r²SCAN-D4": -2.5, "LC-ωPBE-D3(BJ)": -0.4, "CCSD(T)": 0.4, "ωB97M-V in C-PCM": 0.5}, "energy_without_thermal_terms_by_ωB97M-V_kJ_per_mol": 11.5}, "other_saddles_or_held_points": {"about": "These are the structures' own B3LYP-D4 energies, with no thermal terms, above the reactants' complex. None is on the paths above.", "list": [{"between": ["intermediate 3", "intermediate 1"], "is_a_saddle": true, "energy_kJ_per_mol": 60.7, "changing_bonds_ang": ["O–H 1.27", "O–H 1.50", "O–H 1.04", "O–H 1.15"]}, {"between": ["the reactants' complex", "intermediate 3"], "is_a_saddle": true, "energy_kJ_per_mol": 71.4, "changing_bonds_ang": ["Ge–O 1.94", "O–H 1.52", "O–H 1.23", "O–H 1.03", "O–H 1.19", "O–H 1.03", "O–H 1.52"]}]}, "starts_in_the_search": 10265, "series": ["Ge–OGeH₃, with OH or Cl on the centre, in which what changes is the number of Cl groups on the centre", "Ge(OH)–OGeH₃, with OH or OGeH₃ on the centre, in which what changes is the number of OGeH₃ groups on the centre", "Ge–OGeH₃, with GeH₃ or OH on the centre, in which what changes is the number of OH groups on the centre", "Ge(OH)₃ bound to a bridge or a halogen, in which what changes is the group that leaves", "Ge(OH)₃–OGeH₃ with each etchant"], "structures_ang": {"the separate cluster": ["O 0.751 0.957 1.778", "Ge 0.518 -0.441 0.703", "O 2.046 -0.387 -0.206", "O 0.277 -1.965 1.586", "O -0.917 -0.340 -0.299", "Ge -1.359 0.875 -1.596", "H -0.001 1.093 2.377", "H 2.109 -1.090 -0.872", "H 0.998 -2.139 2.215", "H -2.833 0.562 -1.876", "H -1.140 2.277 -1.008", "H -0.447 0.598 -2.801"], "the reactants' complex": ["O 3.082 2.008 0.167", "Ge 1.664 0.956 0.356", "O 2.264 -0.348 1.384", "O 0.360 1.913 1.084", "O 1.144 0.261 -1.194", "Ge 0.319 1.095 -2.603", "O -2.503 -0.824 -0.739", "O -0.114 -2.192 -0.747", "O 0.063 -1.817 2.045", "O -1.713 0.223 1.629", "H 2.925 2.738 -0.454", "H 1.523 -0.932 1.689", "H -0.435 1.354 1.286", "H -1.043 1.601 -2.103", "H 1.240 2.240 -3.050", "H 0.194 -0.024 -3.643", "H -1.681 -1.370 -0.830", "H -2.428 -0.150 -1.433", "H -0.035 -2.265 0.227", "H 0.415 -1.390 -0.958", "H -0.645 -1.129 2.076", "H -0.032 -2.350 2.849", "H -2.109 -0.098 0.775", "H -2.454 0.503 2.188"], "saddle 1": ["O 2.122 -0.066 0.498", "Ge 0.776 -1.248 0.609", "O 0.962 -1.613 2.370", "O 0.994 -2.885 -0.067", "O -0.848 -0.548 0.511", "Ge -2.251 -0.976 -0.587", "O 1.092 2.548 0.303", "O 0.102 1.846 -2.137", "O 0.753 -0.745 -1.762", "O -1.158 1.853 1.788", "H 2.625 -0.073 1.330", "H 0.308 -2.258 2.681", "H 0.836 -2.893 -1.024", "H -2.317 0.116 -1.662", "H -3.463 -0.943 0.353", "H -1.983 -2.370 -1.167", "H 1.551 1.683 0.380", "H 0.310 2.438 0.893", "H 0.410 2.204 -1.263", "H -0.866 1.896 -2.103", "H 1.629 -0.858 -2.160", "H 0.510 0.207 -1.930", "H -1.010 1.738 2.738", "H -1.085 0.945 1.405"], "intermediate 1": ["O 2.143 -0.037 0.479", "Ge 0.782 -1.218 0.524", "O 0.974 -1.569 2.301", "O 1.009 -2.893 -0.070", "O -0.868 -0.554 0.504", "Ge -2.270 -0.969 -0.594", "O 1.089 2.566 0.309", "O 0.124 1.801 -2.114", "O 0.744 -0.740 -1.667", "O -1.148 1.837 1.795", "H 2.598 -0.049 1.338", "H 0.318 -2.209 2.615", "H 0.854 -2.961 -1.025", "H -2.341 0.125 -1.669", "H -3.484 -0.939 0.345", "H -2.008 -2.361 -1.183", "H 1.562 1.708 0.382", "H 0.309 2.440 0.899", "H 0.420 2.192 -1.249", "H -0.844 1.863 -2.102", "H 1.598 -0.894 -2.102", "H 0.510 0.219 -1.860", "H -0.986 1.710 2.742", "H -1.084 0.932 1.400"], "saddle 2": ["O 1.985 -0.732 0.325", "Ge 1.020 0.775 0.760", "O 1.435 1.678 2.281", "O 2.177 1.888 -0.218", "O -0.389 1.171 -0.314", "Ge -2.103 1.461 0.230", "O -0.149 -0.318 1.817", "O 0.432 -2.311 -1.133", "O -1.174 -2.306 0.672", "O -0.437 -0.271 -2.606", "H 2.772 -0.458 -0.173", "H 2.065 2.385 2.069", "H 1.945 1.872 -1.158", "H -2.068 2.170 1.591", "H -2.841 0.114 0.293", "H -2.683 2.361 -0.874", "H -0.792 -1.480 1.195", "H 0.252 -0.563 2.664", "H 1.137 -1.801 -0.633", "H 0.105 -1.641 -1.803", "H -2.059 -2.052 0.361", "H -0.442 -2.362 -0.266", "H 0.196 0.076 -3.253", "H -0.385 0.342 -1.826"], "intermediate 2": ["O -1.671 1.993 1.769", "Ge -0.912 0.943 0.492", "O -0.907 1.164 -1.333", "O -2.520 -0.014 0.362", "O 0.051 -0.504 1.091", "Ge -0.709 -1.953 1.914", "O 2.790 1.253 -0.714", "O 0.618 2.063 0.542", "O 1.791 -1.090 -0.651", "O 0.073 -1.054 -2.575", "H -2.566 1.670 1.961", "H -0.206 1.787 -1.585", "H -2.512 -0.606 -0.404", "H 0.508 -2.678 2.512", "H -1.412 -2.815 0.856", "H -1.665 -1.438 2.997", "H 2.287 -0.191 -0.760", "H 2.812 1.657 -1.595", "H 0.832 2.314 1.453", "H -0.554 -1.793 -2.547", "H 1.178 -1.173 -1.465", "H 1.122 -0.899 0.124", "H 1.984 1.644 -0.254", "H -0.412 -0.277 -2.189"], "saddle 3": ["O -1.684 1.997 1.758", "Ge -0.963 0.954 0.458", "O -0.985 1.105 -1.366", "O -2.539 -0.044 0.411", "O 0.032 -0.515 1.064", "Ge -0.689 -1.943 2.005", "O 2.817 1.259 -0.727", "O 0.569 2.047 0.471", "O 1.751 -1.154 -0.515", "O -0.094 -1.277 -2.447", "H -2.568 1.669 1.985", "H -0.286 1.713 -1.653", "H -2.541 -0.660 -0.337", "H 0.566 -2.623 2.568", "H -1.444 -2.830 1.010", "H -1.575 -1.318 3.084", "H 2.260 -0.305 -0.681", "H 2.841 1.628 -1.622", "H 0.776 2.340 1.371", "H -0.487 -0.416 -2.159", "H 1.184 -1.285 -1.328", "H 0.905 -0.828 0.327", "H 1.990 1.631 -0.306", "H 0.166 -1.145 -3.371"], "intermediate 3": ["O -2.748 -0.970 1.327", "Ge -1.196 -0.060 0.867", "O -0.209 -1.570 1.039", "O -1.239 1.156 2.199", "O 0.520 0.858 0.407", "Ge 1.690 1.640 1.620", "O -1.748 0.455 -0.782", "O 1.443 -2.552 -0.908", "O 1.738 0.045 -1.732", "O -0.514 0.549 -3.222", "H -3.517 -0.381 1.361", "H -0.786 -2.297 1.325", "H -1.954 0.945 2.820", "H 1.735 0.715 2.838", "H 1.122 3.029 1.913", "H 3.009 1.675 0.839", "H -0.991 0.567 -2.356", "H -2.633 0.091 -0.947", "H 0.995 0.539 -0.437", "H 0.866 -2.234 -0.171", "H 1.032 0.201 -2.404", "H 1.726 -0.928 -1.559", "H -0.564 1.456 -3.558", "H 2.223 -2.930 -0.476"], "saddle 4": ["O -1.738 0.209 0.866", "Ge -0.634 -1.203 0.761", "O -0.023 -1.839 2.310", "O 0.345 -1.463 -0.717", "O 0.965 0.523 1.090", "Ge 2.723 0.468 1.632", "O -1.868 1.382 -1.716", "O -1.826 -2.481 0.323", "O 0.603 2.272 -0.925", "O -0.973 -0.867 -3.085", "H -1.295 0.959 1.296", "H 0.499 -1.191 2.810", "H 1.127 -0.889 -0.719", "H 3.514 -0.288 0.554", "H 2.665 -0.289 2.963", "H 3.171 1.928 1.780", "H -1.630 0.617 -2.291", "H -1.999 0.973 -0.834", "H 0.533 3.197 -0.644", "H -2.541 -2.547 0.975", "H 0.838 1.205 0.372", "H -0.296 2.035 -1.271", "H -1.655 -1.535 -3.254", "H -0.506 -1.178 -2.275"], "the products' complex": ["O -3.880 0.200 0.720", "Ge -2.187 0.169 0.195", "O -1.343 0.943 1.542", "O -2.034 1.073 -1.328", "O 1.273 0.622 0.868", "Ge 2.650 1.503 1.692", "O 0.749 -1.988 1.371", "O 0.681 0.805 -1.761", "O -1.620 -1.509 -0.021", "O -0.202 -1.745 -2.302", "H -4.467 -0.288 0.120", "H -0.364 0.924 1.375", "H -1.086 1.088 -1.609", "H 3.965 0.914 1.159", "H 2.438 2.960 1.270", "H 2.493 1.290 3.206", "H 1.243 -0.350 1.066", "H 1.241 -2.640 0.850", "H 0.994 0.791 -0.817", "H 1.299 1.368 -2.250", "H -1.185 -1.636 -0.911", "H -0.127 -1.912 0.924", "H -0.727 -1.737 -3.117", "H 0.195 -0.844 -2.242"], "saddle 5": ["O -2.502 -1.695 1.130", "Ge -1.050 -1.135 0.196", "O -1.092 -1.014 -1.644", "O -0.500 -2.922 0.134", "O 0.472 -0.597 1.024", "Ge 0.596 0.599 2.390", "O -1.670 0.698 0.259", "O 2.558 -0.473 -0.697", "O -0.213 2.354 -0.957", "O 0.827 0.684 -2.360", "H -3.053 -0.940 1.387", "H -0.931 -1.897 -2.014", "H 0.418 -2.978 -0.169", "H -0.671 0.481 3.251", "H 1.857 0.156 3.151", "H 0.768 2.008 1.801", "H -2.563 0.790 -0.107", "H -0.833 1.709 -0.409", "H 1.854 -0.551 0.000", "H 3.246 0.088 -0.306", "H 0.422 2.731 -0.325", "H 0.364 1.595 -1.669", "H 0.107 -0.004 -2.240", "H 1.588 0.310 -1.826"]}, "run_times": ["search by a learned potential (OrbMol-v2) plus a model of solvation (24 atoms): 782 s on 32 vCPUs (AMD EPYC).", "convergence of saddles, with the descents to their ends, by B3LYP-D4 in C-PCM water, in PySCF, 7 runs (24 atoms): 474 to 960 s each on 8 vCPUs (AMD EPYC).", "relaxation of the lowest candidates by B3LYP-D4 in C-PCM water, in PySCF, 6 runs (24 atoms): 43 to 423 s each on 8 vCPUs (AMD EPYC, Intel Xeon).", "vibrations by B3LYP-D4 in C-PCM water, in PySCF, 11 runs (12 to 24 atoms): 163 to 1,379 s each on 16 vCPUs (AMD EPYC, Intel Xeon).", "def2-TZVPD single points in PySCF, in four functionals in SMD water, and in ωB97M-V also in C-PCM and a vacuum, 18 runs (3 to 24 atoms): 18 to 1,392 s each on 4 vCPUs (AMD EPYC, Intel Xeon).", "search by a learned potential (OrbMol-v2) plus a model of solvation, 2 runs (12 atoms): 112 to 287 s each on 16 vCPUs (AMD EPYC).", "relaxation of the lowest candidates by B3LYP-D4 in C-PCM water, in PySCF, 5 runs (3 to 12 atoms): 17 to 258 s each on 4 vCPUs (AMD EPYC, Intel Xeon).", "vibrations by B3LYP-D4 in C-PCM water, in PySCF, 4 runs (3 to 12 atoms): 7 to 235 s each on 4 vCPUs (AMD EPYC, Intel Xeon).", "search by a learned potential (OrbMol-v2) plus a model of solvation, 3 runs (3 to 9 atoms): 10 to 198 s each on 4 vCPUs (AMD EPYC, Intel Xeon)."]}